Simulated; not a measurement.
{"formula": "CaGaAl2", "space_group": "Pnma", "property": "relaxed structure and formation energy", "method": {"name": "r²SCAN", "program": "dft", "known_error": "On alloys and other crystals with few anions or none in our tests, it missed measured formation enthalpies by 0.05 eV per atom and volumes by 1.5% on average. Its competing phases and elements may have used any of our builds. Put on one zero, their energies agreed within 0.13 meV per atom in nine of ten, but about one magnetic run in fifty ended in another state."}, "notes": ["A learned potential took the relaxation's first steps, and DFT finished it. No distortion of lower symmetry was looked for, except any that an order of spins or orbitals brings, so the crystal may be unstable against one.", "The hull is built from a list of measured and predicted phases of these elements, in the same method. Most of those were relaxed by a learned potential and then loosely by DFT, which in a few left the potential's cell as it was.", "The states at the Fermi level are averaged over about 0.1 eV.", "A label such as Al1 counts that element's sites, in the structure's order.", "The formation energy is relative to fcc Ca, α-Ga and fcc Al.", "Our list of phases has no other structure of this formula, so none was compared."], "structure": {"cell": {"a": 7.442, "b": 4.147, "c": 11.286}, "sites": [["Ca", "4c", 0.1327, 0.25, 0.1364], ["Ga", "4c", 0.1833, 0.25, 0.8545], ["Al", "4c", 0.0283, 0.25, 0.6577], ["Al", "4c", 0.1597, 0.25, 0.4401]], "relaxed_in": "r²SCAN", "before_relaxation": {"source": "a calculated one from the Alexandria database", "space_group": "Pnma", "cell": {"a": 7.464, "b": 4.157, "c": 11.362}, "sites": [["Ca", "4c", 0.1366, 0.25, 0.1375], ["Ga", "4c", 0.1785, 0.25, 0.8572], ["Al", "4c", 0.0264, 0.25, 0.6581], ["Al", "4c", 0.159, 0.25, 0.4418]]}}, "values": {"formation_energy_eV_per_atom": -0.368, "energy_above_hull_meV_per_atom": 21, "cohesive_energy_eV_per_atom": 3.39, "band_gap_eV": 0.0, "states_at_fermi_level_per_eV_per_atom": 0.28, "unenhanced_sommerfeld_coefficient_mJ_per_K2_per_mol_of_atoms": 0.65, "density_g_per_cm3": 3.12, "volume_Å3_per_atom": 21.77, "magnetic_order": "none", "dimensions_of_bonding": 3, "is_polar": false, "nearest_neighbours_Å": {"Ga–Al": 2.5, "Ca–Ga": 3.14}, "neighbours": {"Ca": "5 Ga (2 at 3.14, 1 at 3.20 and 2 at 3.50 Å) and 8 Al at 3.27 to 3.62 Å", "Ga": "4 Al (1 at 2.50 and 3 at 2.57 Å) and 5 Ca (2 at 3.14, 1 at 3.20 and 2 at 3.50 Å)", "Al1": "2 Ga at 2.50 and 2.57 Å, 3 Al (1 at 2.64 and 2 at 2.73 Å) and 4 Ca (2 at 3.27 and 2 at 3.34 Å)", "Al2": "2 Ga at 2.57 Å, 3 Al (1 at 2.64 and 2 at 2.73 Å) and 4 Ca (2 at 3.41, 1 at 3.43 and 1 at 3.62 Å) [2 more Al at 3.43 Å]"}, "lowest_mixture_of_other_formulas": [{"formula": "CaGa2Al2", "space_group": "I4/mmm", "share_of_atoms": 0.625, "formation_energy_eV_per_atom": -0.405, "structure_is_from": "the Materials Project"}, {"formula": "CaAl2", "space_group": "Fd-3m", "share_of_atoms": 0.375, "formation_energy_eV_per_atom": -0.363, "structure_is_from": "the Materials Project"}], "energy_above_that_mixture_meV_per_atom": 21}, "notes_on_the_results": {"notes": ["No moments survive from a start with parallel spins.", "Its electrons could fill whole bands, but these overlap the next by at least 1.90 eV."]}, "run_times": {"relaxation_and_ground_state": ["The learned potential PET-MAD, first guess at the structure, which DFT may not use (16 atoms): 15 s on 4 vCPUs (AMD EPYC).", "r²SCAN single point, 2 runs (16 atoms): 13 s (120 k-points, light settings) and 21 s (30 k-points, spin-polarised) on 4 vCPUs (AMD EPYC).", "r²SCAN single point, 2 runs (16 atoms): 9 s (120 k-points, spin-polarised, light settings) and 11 s (270 k-points) on 16 vCPUs (AMD EPYC).", "r²SCAN relaxation (16 atoms, 120 k-points, 6 steps): 13 s on 16 vCPUs (AMD EPYC).", "r²SCAN single point with band energies (16 atoms, 144 k-points, bands at 147 k-points): 14 s on 16 vCPUs (AMD EPYC).", "Together these used 16 vCPU-minutes."]}}